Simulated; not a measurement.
{"step": "Pt(CH2CHCH2)2* → Pt(CH2CHCH2)(CH2CHCH)* + H*", "covered_by": "CH3*, 6 in the cell, or 3.8 a nm²", "face": "PtSi(011)", "about": "Part of a network of reactions for the thermal atomic layer deposition of PtSi on itself. The slab was cut from the crystal at rev-vdW-DF2's lattice (a = 5.657, b = 3.626, c = 5.967 Å), and is 8.2 Å thick, with its lowest 50% of atoms held and Si outermost. In rev-vdW-DF2 it had the lowest surface energy of 37 endings of 9 low-index faces that aren't polar, each in its smallest cell, at chemical potentials midway between those of the film's equilibria with its two neighbouring solids. In rev-vdW-DF2's tests of this slab with Cl, CO and an adatom, a finer k-mesh than the energies' moved an energy of adsorption by up to 0.02 eV (1.4%), and more held layers by 0.11 eV (9.7%), where the percentages are of those energies' mean size.", "method": "Plane-wave PAW DFT in our DFT code. rev-vdW-DF2 made the structures and vibrations, from starts that learned potentials proposed, and r²SCAN+rVV10, optB88-vdW and RPBE are single points on those structures. optB88-vdW is close kin to rev-vdW-DF2, so their agreement shows little. RPBE has no dispersion, so it binds large fragments too weakly, to the slab and to each other. A star marks what is adsorbed. Energies are electronic, with no zero-point energy unless they say so. PET-MAD ran with D3 dispersion. The slab is Pt48Si48, with its lowest 48 atoms held, in a cell of 1.58 nm² by 25 Å, with a dipole correction. Its k-mesh is 2×2 shifted for structures and 2×2 shifted for energies, which are extrapolated from a Gaussian smearing of 0.2 eV. Each energy had a search for lower electronic states. rev-vdW-DF2's also tested for a magnet, and the other methods have spin only where it found one. In a bond or a structure the slab's atoms are marked (s) and the layer's (l), and z is from the slab's highest atom under the layer alone. Atoms count as bonded within 1.22 times the sum of their covalent radii plus 0.1 Å, and hollows of different stacking aren't told apart. Wavenumbers are with the slab held still, so by the reduced mass the stretch of a bond to one of its atoms is too low, by up to about half where that atom is much the lighter. The layer is held still too, so the stretch of a heavy atom's bond to one of its light atoms can be several times too low. The layer's copies are spectators, and whatever the equation names is added to them. Every structure has that same count, which stay whole on the slab but are arranged anew, and its energy is taken against the layer alone, as its own search arranged it, which needn't be the lowest way. What is added can squeeze the spectators into the rest of a small cell, which can cost more than on a wide face at this coverage. Only a metal atom that is added, bare or in a complex, may bond to spectators, and not if one of its ligands is their like. Any other bond to one counts as another species, and so as another step. Whether such a layer would form, or last at a process's temperature, isn't tested here. Each reactant and product is at its lowest found, in a cell of its own with the whole layer. But Pt(CH2CHCH2)2* was sought by landing the free molecule, so a lower form may lie behind a barrier. A path may pass through such a form, and the values still count from the given one.", "the_layer_alone_in_rev-vdW-DF2": {"copies_by_their_bonds": {"C to 1 Si": 6}}, "search": "The learned potential PET-MAD began 18 scans and 40 guesses with the bonds half made, tried tops in 64 further arrangements of the spectators, and refined the lowest. DFT tried 3 of its lowest paths, and a lower one may exist. Moves between sites, of the spectators too, are taken to be faster than the step.", "known_errors": ["Against 15 barriers of small molecules on Ru, Rh, Ir and NiAl, derived from measurements (three are those of functionals that match molecular beams, one of them RPBE), the mean absolute error was 0.41 eV (46% of the mean size) in rev-vdW-DF2, 0.50 (55%) in r²SCAN+rVV10, 0.35 (39%) in optB88-vdW and 0.16 (18%) in RPBE. On average rev-vdW-DF2 put the 7 from the gas 0.56 eV (77%) too low, the 5 splittings on the surface 0.29 eV (31%) too low and the 3 recombinations 0.28 eV (22%) too high. In rev-vdW-DF2, 29 differences between them of over 0.2 eV (0.87 on average) were 58% off, and 86% had the right sign. So rev-vdW-DF2 missed our pass mark (0.2 eV and 25%, with differences under 50% off and 85% right in sign). RPBE met it. Trends between faces are barely tested. No measured case had a halogen, a precursor or a large ligand, or was on Mo or a silicide.", "In all 26 whole reactions that were checked against tabulated enthalpies (of metal halides, carbonyls and RuO₄), all four methods put the way from the gaseous precursor to the film too far uphill, by a mean 1.6 to 1.9 eV a molecule (47% to 57% of the mean size). Their spread doesn't show this error, and how it's shared among the steps is unknown.", "That check is of clean faces. Among spectators only two values were checked, water's binding among O on Ru and CO's barrier to burning among O on Rh (with 0.44 of a layer, against the measured 0.5), and the mean absolute error was 0.18 eV (20% of the mean size) in rev-vdW-DF2, 0.33 (37%) in r²SCAN+rVV10, 0.18 (21%) in optB88-vdW and 0.27 (30%) in RPBE. These are too few for a pass.", "A lower arrangement may exist. A fragment that is no step's reactant has seldom had such a start.", "Of 161 random states and tops on covered faces, a search twice as long from another seed found one lower by over 0.1 eV for 29 (18%), by 1.12 eV at most, and only a higher one for 25. It found one for 1 of the 2 that had none.", "In 14 random cases with no spin in the narrower cells, VASP's r²SCAN+rVV10 gave the saddles' heights over their two ends within 0.008 eV of this program's on average (1.0% of their mean size), and 0.04 eV at worst."], "outcome": "The top is a saddle that was converged on DFT's forces, with a negative curvature along its mode. DFT relaxations from its two sides gave the structures before and after it. Those could stop at 0.05 eV/Å, so either may be a shelf and no true minimum.", "top_above_the_reactants_eV": {"covered": {"rev-vdW-DF2": 1.38, "r²SCAN+rVV10": 1.43, "optB88-vdW": 1.41, "RPBE": 1.41, "range": "0.05 eV, 4% of their mean size (0.05 eV without RPBE)"}, "clean": {"rev-vdW-DF2": 0.97, "r²SCAN+rVV10": 1.0, "optB88-vdW": 1.03, "RPBE": 0.95}}, "top_above_the_free_molecule_eV": {"covered": {"rev-vdW-DF2": -0.92, "r²SCAN+rVV10": -1.26, "optB88-vdW": -0.94, "RPBE": 1.12, "range": "2.38 eV, 225% of their mean size (0.34 eV without RPBE)", "signs": "differ, but only by RPBE's"}, "clean": {"rev-vdW-DF2": -2.91, "r²SCAN+rVV10": -3.45, "optB88-vdW": -2.9, "RPBE": -1.46}}, "rise_of_the_top_from_the_clean_face_eV": {"rev-vdW-DF2": 1.99, "r²SCAN+rVV10": 2.19, "optB88-vdW": 1.97, "RPBE": 2.58, "range": "0.61 eV, 28% of their mean size (0.22 eV without RPBE)", "signs": "agree"}, "entrance": "PET-MAD pressed the molecule through the layer onto the slab and lifted it off in several ways, and DFT relaxed only the highest point of the lowest one or two, with the height of its centre held and springs that keep its bonds from stretching far, which can raise it. A point whose layer then moved by over 0.8 Å is passed over, so the easiest way in may be lower. It lay 4.5 Å from the slab, and at -0.19 eV against the free molecule in rev-vdW-DF2. So no clear barrier over the gas was seen, but the potential may hide one further in.", "rates": {"about": "By transition-state theory, at kT/h over the highest in free energy of the top and the two sides, with no tunnelling, diffusion or count of equivalent paths. Where two fragments meet, a constant is per site, and is to be multiplied by both coverages. The adsorbate's atoms vibrate harmonically on a rigid slab, with imaginary modes and those under 50 cm⁻¹ raised to that, which understates the entropy of what is loosely bound. They leave out the layer's own vibrations and the entropy of its arrangements. The products apart have no energy here, so no rise to them is counted.", "°C": [200, 300, 400], "forward": {"rev-vdW-DF2_zero_point_change_to_the_top_eV": -0.16, "rev-vdW-DF2_prefactor_over_the_top_at_300_°C_per_s": "8.4e+12", "log10_rate_constant_per_s": {"rev-vdW-DF2": [-0.1, 2.3, 3.9], "r²SCAN+rVV10": [-0.6, 1.8, 3.5], "optB88-vdW": [-0.4, 2.0, 3.7], "RPBE": [-0.4, 2.0, 3.7], "range": [0.5, 0.5, 0.4], "range_without_RPBE": [0.5, 0.5, 0.4]}}, "from_the_gas": {"about": "Of an ideal gas that is trapped at every collision, and then either leaves or takes this step, on 15 sites a nm². It assumes a free way to where the path begins, which may be a ready hole in the layer, so the real chance may be orders of magnitude lower.", "collisions_per_site_and_s_at_10_Pa": [4800.0, 4400.0, 4100.0], "log10_chance_per_collision_if_the_way_in_is_free": {"rev-vdW-DF2": [0.0, 0.0, 0.0], "r²SCAN+rVV10": [0.0, 0.0, 0.0], "optB88-vdW": [0.0, 0.0, 0.0], "RPBE": [-16.6, -14.6, -13.2], "range": [16.6, 14.6, 13.2], "range_without_RPBE": [0.0, 0.0, 0.0]}}}, "in_rev-vdW-DF2": {"apart": {"Pt(CH2CHCH2)2*": "Pt to 2 Pt and 1 Si; C to 1 Si (×2)", "H*": "H to 1 Si"}, "along_the_path": {"before": {"eV_against_the_top_on_the_structures_mesh": -0.8, "parting_C10–H12_Å": 1.09, "bonded": "Pt to 1 Pt and 1 Si; C to 1 Si (×2)"}, "top": {"eV_against_the_top_on_the_structures_mesh": 0.0, "parting_C10–H12_Å": 1.65, "bonded": "Pt to 2 Pt and 1 Si; C to 1 Si (×2)"}, "after": {"eV_against_the_top_on_the_structures_mesh": -0.04, "parting_C10–H12_Å": 2.04, "bonded": "Pt to 2 Pt and 1 Si; C to 1 Si (×2); H to 1 Pt"}}, "at_the_top": {"bonds_to_the_slab_Å": {"Pt1–Si(s)": [2.37], "Pt1–Pt(s)": [2.88, 3.01], "C7–Si(s)": [1.92], "C15–Si(s)": [1.93]}, "own_bonds_Å": {"Pt1–C2": 2.13, "Pt1–C5": 2.21, "C2–C5": 1.42, "C5–C7": 1.51, "Pt1–C10": 2.13, "Pt1–H12": 1.7, "C10–C13": 1.34, "C13–C15": 1.49}, "bader_charge_e": -1.52, "bader_charges_e": {"Pt1": -0.12, "C2": -0.1, "C5": -0.07, "C7": -0.61, "C10": -0.19, "C13": -0.02, "C15": -0.62}, "work_function_eV": {"the_layer_alone": 4.23, "with_it": 4.0}, "wavenumbers_cm-1": "524i 56 72 104 109 131 162 174 234 259 322 373 388 433 482 509 580 587 645 710 721 749 783 863 914 931 952 960 1016 1082 1099 1109 1158 1181 1201 1270 1353 1383 1384 1449 1545 1599 2900 2913 2964 2996 3009 3011 3022 3057 3096", "to_the_nearest_spectators_Å": ["H17–H(l) 2.18", "H6–H(l) 2.34", "Pt1–H(l) 2.67"], "structure_Å": "Pt1 0.00 0.00 1.55; C2 -0.34 -1.06 3.37; H3 -1.35 -0.84 3.74; H4 0.46 -0.86 4.08; C5 -0.17 -2.05 2.36; H6 0.81 -2.53 2.31; C7 -1.30 -2.90 1.82; H8 -1.36 -3.84 2.39; H9 -2.27 -2.38 1.92; C10 0.11 1.88 2.56; H11 -0.79 2.17 3.11; H12 -0.10 1.59 0.95; C13 1.19 2.67 2.62; H14 1.14 3.57 3.25; C15 2.49 2.42 1.93; H16 2.83 1.38 2.10; H17 3.28 3.09 2.31; Pt(s) -0.88 -1.09 -1.11; Pt(s) 0.61 1.35 -0.91; Si(s) 1.42 -0.91 -0.10; Si(s) -1.08 -3.35 -0.04; Si(s) 2.60 2.52 0.01; H(l) 4.56 4.85 2.42; H(l) 2.51 -3.94 1.51; H(l) -2.44 1.00 1.93"}}, "run_times": ["a search for a fragment's layers with the learned potential PET-MAD (176 atoms): 6,573 s on 16 vCPUs (AMD EPYC).", "anneals by molecular dynamics, and relaxations with a learned potential, and not DFT (120 atoms): 118 s on one shared H100.", "relaxations with a learned potential, and not DFT (120 atoms): 1 s on one shared H100.", "rev-vdW-DF2 relaxation of a slab in our DFT code, 5 runs (120 atoms): 176 to 423 s each on 16 vCPUs (AMD EPYC).", "rev-vdW-DF2 single point on a slab in our DFT code, with a search for lower electronic states, 3 runs (120 to 137 atoms): 105 to 480 s each on 16 vCPUs (AMD EPYC, Intel Xeon).", "a search for a fragment's poses with the learned potential PET-MAD (113 atoms): 1,345 s on 16 vCPUs (AMD EPYC).", "a search for a step's saddles with the learned potential PET-MAD, 2 runs (113 to 137 atoms): 1,086 to 1,204 s each on 16 vCPUs (Intel Xeon).", "a search for a fragment's poses among spectators with the learned potential PET-MAD (137 atoms): 1,231 s on 16 vCPUs (Intel Xeon).", "rev-vdW-DF2 search for a saddle and its ends in our DFT code, with the learned potential PET-MAD choosing the steps (137 atoms): 2,021 s on 16 vCPUs (Intel Xeon).", "r²SCAN+rVV10 single point on a slab in our DFT code, with a search for lower electronic states, 2 runs (120 to 137 atoms): 239 to 453 s each on 16 vCPUs (AMD EPYC, Intel Xeon).", "optB88-vdW single point on a slab in our DFT code, with a search for lower electronic states, 2 runs (120 to 137 atoms): 70 to 167 s each on 16 vCPUs (AMD EPYC, Intel Xeon).", "RPBE single point on a slab in our DFT code, with a search for lower electronic states, 2 runs (120 to 137 atoms): 45 to 49 s each on 16 vCPUs (AMD EPYC, Intel Xeon).", "rev-vdW-DF2 force constants of an adsorbate by finite differences in our DFT code, 3 runs (137 atoms): 1,300 to 2,003 s each on 16 vCPUs (Intel Xeon)."]}